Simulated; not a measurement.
{"formula": "Nb3Se5Cl7", "space_group": "P2_1/m", "property": "a U for most anions' p and metals' d shells, and the gap", "method": {"name": "ACBN0, starting from the crystal as relaxed in r²SCAN+rVV10", "program": "Octopus 16.4; Quantum ESPRESSO 7.5", "run_in": "PBEsol+U by ACBN0", "as_run": ["Octopus calculated a U, less its J, for each shell below, from its own orbitals and occupations by ACBN0, self-consistently in PBEsol, without spin or spin–orbit coupling and with no atom moved."], "by_quantity": ["band gap: PBEsol with ACBN0's U's"], "in_general": "ACBN0 gives most anions' p shells and most metals' filled or filling d shells a U, from their Hartree–Fock energy, self-consistently in PBEsol without spin–orbit coupling. Its orbitals aren't orthogonalised, which can change gaps by 1 eV. A magnet starts from its ground state's order, and its orbitals' states aren't searched. On 67 crystals, four magnetic, our tests missed measured gaps by 0.5 eV on average, and by up to 2.4. Octopus calculates the U's and the bands, and Quantum ESPRESSO checks the gap with the same U's. Our own scripts read the gaps from them."}, "notes": ["Octopus calculated a U, less its J, for each shell below, from its own orbitals and occupations by ACBN0, self-consistently in PBEsol, without spin or spin–orbit coupling and with no atom moved.", "The band edges were sought on the k-mesh, and at the ground state's own edges and nearest valleys."], "values": {"band_gap_by_ACBN0_in_eV": 0.92, "mean_U_of_the_most_electronegative_anion's_p_shell_by_ACBN0_in_eV": 3.8}, "structure": {"cell": {"a": 7.62, "b": 12.661, "c": 8.093, "beta": 106.88}, "sites": [["Nb", "2e", 0.0958, 0.25, 0.018], ["Nb", "4f", 0.4769, 0.1096, 0.4405], ["Se", "2e", 0.0719, 0.25, 0.7322], ["Se", "4f", 0.2112, 0.5298, 0.3728], ["Se", "4f", 0.3131, 0.026, 0.6548], ["Cl", "2e", 0.2103, 0.25, 0.3713], ["Cl", "2e", 0.5547, 0.25, 0.6833], ["Cl", "2e", 0.6754, 0.25, 0.3525], ["Cl", "4f", 0.1078, 0.6171, 0.9613], ["Cl", "4f", 0.3526, 0.1169, 0.0984]], "relaxed_in": "r²SCAN+rVV10", "starting_structure": "a measured one from the Crystallography Open Database"}, "notes_on_the_results": {"notes": ["Hubbard U: Nb1 4d 0.35, Nb2 4d 0.57, Cl1 3p 5.31, Cl2 3p 3.76, Cl3 3p 3.47, Cl4 3p 3.21, Cl5 3p 3.95, Se1 4p 1.23, Se2 4p 0.74 and Se3 4p 0.77 eV. No other shell gets one. A state counts towards a U by its share on that shell, so the U is smaller, often by half, where the shell's band mixes with another.", "Band gap: those U's give 0.92 eV (Quantum ESPRESSO, which checks it, gives 0.93 eV). It is indirect, and the least direct one is 0.97 eV. In plain PBEsol, on the same structure, the gap is 0.91 eV."]}, "run_times": {"this_calculation": ["Octopus, PBEsol ACBN0 self-consistent DFT+U ground state with a second run without U (30 atoms, 2×2×2 k-mesh, 46×48×76 real-space grid): 3.7 h on 32 vCPUs (Intel Xeon)."]}}